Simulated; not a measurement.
{"formula": "KZn4(BO3)3", "space_group": "P2/c", "property": "relaxed structure and ground state", "method": {"name": "B3LYP", "program": "dft", "in_general": "The crystal is relaxed with density functional theory in a plane-wave PAW code, using B3LYP, a hybrid functional that was fitted to molecules, with a fifth of exact exchange, with spin. DFT starts from a learned potential's guess (PET-MAD or PET-OMat) where that lies near the starting structure, and from the starting structure too where the guess goes far. A few collinear magnetic orders are tried wherever a moment survives, and the relaxation keeps the starting symmetry unless such an order lowers it. All this is at 0 K, for perfectly ordered crystals, without zero-point energy, spin–orbit coupling, a Hubbard U or long-range dispersion forces. Here r²SCAN relaxes each crystal first and searches its magnetic orders. B3LYP then relaxes it again on a coarser k-mesh, and its energy is corrected to the usual mesh by the change that r²SCAN shows between the two. In HSE06, where we tested it, that leaves an error of about 2 meV per atom in an insulator, and up to 20 in a metal. Where both functionals give a crystal no moments and a gap of over 0.15 eV, and r²SCAN shows that the coarser mesh displaces its structure, that is corrected in the same way."}, "structure": {"cell": {"a": 7.022, "b": 5.037, "c": 12.826, "beta": 94.32}, "sites": [["K", "2e", 0, 0.1713, 0.25], ["Zn", "4g", 0.211, 0.3376, 0.5588], ["Zn", "4g", 0.4902, 0.1498, 0.1244], ["B", "2f", 0.5, 0.6539, 0.25], ["B", "4g", 0.1874, 0.1484, 0.953], ["O", "2f", 0.5, 0.3792, 0.25], ["O", "4g", 0.0328, 0.2373, 0.8953], ["O", "4g", 0.2628, 0.1049, 0.4353], ["O", "4g", 0.2774, 0.295, 0.034], ["O", "4g", 0.4096, 0.2089, 0.668]], "relaxed_in": "B3LYP", "starting_structure": "a measured one from the Crystallography Open Database", "before_relaxation": {"space_group": "P2/c", "cell": {"a": 6.882, "b": 4.994, "c": 12.575, "beta": 92.95}, "sites": [["K", "2e", 0, 0.2044, 0.25], ["Zn", "4g", 0.2083, 0.3351, 0.5602], ["Zn", "4g", 0.4894, 0.1532, 0.1239], ["B", "2f", 0.5, 0.6592, 0.25], ["B", "4g", 0.1901, 0.1554, 0.9513], ["O", "2f", 0.5, 0.3815, 0.25], ["O", "4g", 0.0417, 0.2567, 0.8897], ["O", "4g", 0.2575, 0.1056, 0.4347], ["O", "4g", 0.2755, 0.2961, 0.035], ["O", "4g", 0.4067, 0.204, 0.668]]}}, "values": {"volume_Å3_per_atom": 13.3, "density_g_per_cm3": 3.5, "formation_energy_eV_per_atom": -2.198, "band_gap_eV": 4.89, "least_direct_gap_eV": 4.94, "magnetic_order": "none"}, "measured": ["Measured at an unlisted temperature: a = 6.882 Å, b = 4.994 Å, c = 12.575 Å and β = 92.95° (Chen et al., Solid State Sciences, 2004; COD 1510922). The relaxed volume is 4.8% larger. In the measured cell, the relaxed fractional coordinates put every atom within 0.17 Å of its measured place."], "notes_on_the_results": {"notes": ["Relaxed KZn₄(BO₃)₃: space group P2/c, 34 atoms in the primitive cell, 13.30 Å³ per atom, 3.50 g/cm³", "Neighbours: K has 12 O (4 at 2.77 to 2.92 and 8 at 3.51 to 3.67 Å). Zn1 and Zn2 have 4 O at 1.92 to 2.03 Å [ZnO₄ tetrahedron, angles 102 to 122°]. B1 and B2 have 3 O at 1.34 to 1.41 Å. O1 and O5 have 1 B at 1.37 to 1.38 Å and 2 Zn at 1.98 to 2.01 Å. O2 has 1 B at 1.34 Å, 1 Zn at 1.92 Å (B–O–Zn 128°) and 2 K at 2.77 and 3.51 Å. O3 has 1 B at 1.41 Å, 2 Zn at 1.96 and 2.03 Å and 1 K at 2.92 Å. O4 has 1 B at 1.39 Å, 2 Zn at 1.94 and 1.96 Å and 1 K at 3.56 Å. The shortest Zn–Zn distance is 3.21 Å, K–B 3.25 Å and K–Zn 3.81 Å.", "Formation energy: −2.198 eV per atom, from bcc K (space group Im-3m), hcp Zn (space group P6_3/mmc), α-rhombohedral B (space group R-3m) and O₂ molecules.", "Magnetism: no moments.", "r²SCAN had relaxed the crystal to 12.64 Å³ per atom.", "Band gap (B3LYP): 4.89 eV, indirect, from the zone-boundary point k = (0.5, 0.5, 0) to Γ. The least direct gap is 4.94 eV, at Γ. On this structure r²SCAN's gap is 3.29 eV, and its least direct gap is 3.34 eV. Here k is in the reciprocal axes of the conventional cell."]}, "run_times": {"this_calculation": ["The learned potential PET-MAD, first guess at the structure, which DFT may not use (34 atoms): 19 s on 4 vCPUs (Intel Xeon).", "r²SCAN single point, 3 runs (34 atoms): from 8 s (24 k-points, spin-polarised) to 9 s (96 k-points) on 16 vCPUs (AMD EPYC), summing to 26 s.", "r²SCAN single point (34 atoms, 8 k-points): 10 s on 4 vCPUs (AMD EPYC).", "r²SCAN relaxation (34 atoms, 24 k-points, 5 steps): 7 s on 16 vCPUs (AMD EPYC).", "B3LYP relaxation (34 atoms, 8 k-points, 7 steps): 48 s on 16 vCPUs (AMD EPYC).", "r²SCAN single point with band energies, 2 runs (34 atoms, 24 k-points): 5 s (bands at 26 k-points) and 9 s (bands at 76 k-points) on 16 vCPUs (AMD EPYC).", "B3LYP single point with band energies (34 atoms, 12 k-points, bands at 1 k-point): 18 s on 16 vCPUs (AMD EPYC).", "Together these used 32 vCPU-minutes."]}}